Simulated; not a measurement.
{"formula": "C6H5NO7PbS", "space_group": "P-1", "property": "Seebeck coefficient against doping and temperature", "of": {"carriers": "electrons"}, "method": {"name": "Boltzmann equation at a constant relaxation time, on HSE06's bands with spin–orbit coupling, as our own script fitted them to its levels and r²SCAN's", "program": "The DFT code and BoltzTraP2 26.3.1", "known_error": "In our only tests with gaps over 1 eV in r²SCAN, on three oxides and TiCoSb, whose gaps reach 2.2 eV, it fell short of all 14 measured coefficients, typically by a third. Our checks add no k-points between the lines that a note describes, so a value can occasionally be off by several times what they show, above all where many bands cross near an edge, as in a supercell."}, "notes": ["Each mass is that of one parabolic band with as many electrons and the same conductivity or Seebeck coefficient.", "The values without an axis are for grains of all orientations side by side. In so low a symmetry the axes are the conductivity's principal ones, which are found anew at each doping and temperature.", "While one sign of carrier conducts, the coefficient depends on how the relaxation time changes with energy, and not on its length. The second set of values has scattering in proportion to the density of states, which in doped crystals missed measurements by more, nearly always falling short, and sometimes had the wrong sign.", "The highest power factor is sought among the dopings of 10¹⁷ to 10²¹ per cm³ that give the coefficient the carriers' own sign, and leave the Fermi level within 0.5 eV of the gap.", "Doping only moves the Fermi level in the static crystal's bands, which is crude at 10²¹ per cm³. Phonon drag and polarons are left out, and whether the crystal can be so doped or so heated isn't calculated.", "The remaining notes are on the crystal's structure and ground state.", "The gap in r²SCAN+rVV10 is typically 20 to 30% too narrow, by our tests."], "caution": "Some of these results are doubtful; see the notes after them.", "values": {"net_doping_per_cm3": [1e+18, 1e+19, 1e+20, 1e+21], "seebeck_coefficient_microvolt_per_K": {"300 K": [-688, -490, -292, -94], "600 K": [-731, -533, -334, -131], "900 K": [-754, -556, -357, -155]}, "seebeck_coefficient_with_scattering_by_density_of_states_microvolt_per_K": {"300 K": [-666, -468, -272, -90], "600 K": [-732, -534, -336, -141], "900 K": [-765, -567, -368, -171]}, "seebeck_coefficient_by_axis_microvolt_per_K": {"best conducting": {"300 K": [-672, -474, -276, -107], "600 K": [-743, -545, -346, -142], "900 K": [-765, -567, -368, -166]}, "second": {"300 K": [-706, -507, -308, -78], "600 K": [-719, -520, -321, -120], "900 K": [-744, -545, -346, -144]}, "third": {"300 K": [-692, -494, -296, -93], "600 K": [-730, -531, -332, -123], "900 K": [-747, -549, -350, -141]}}, "conductivity_over_relaxation_time_1e18_per_ohm_m_s": {"300 K": [0.0044, 0.044, 0.43, 3.4], "600 K": [0.0029, 0.029, 0.28, 2.3], "900 K": [0.0022, 0.021, 0.21, 1.8]}, "conductivity_over_relaxation_time_by_axis_1e18_per_ohm_m_s": {"best conducting": {"300 K": [0.006, 0.06, 0.58, 4.6], "600 K": [0.0039, 0.039, 0.38, 3.3], "900 K": [0.0031, 0.031, 0.3, 2.7]}, "second": {"300 K": [0.0053, 0.053, 0.52, 4.0], "600 K": [0.0034, 0.034, 0.34, 2.6], "900 K": [0.0024, 0.024, 0.24, 2.0]}, "third": {"300 K": [0.002, 0.02, 0.19, 1.5], "600 K": [0.0013, 0.013, 0.13, 1.0], "900 K": [0.00095, 0.0095, 0.093, 0.78]}}, "fermi_level_above_the_conduction_band_bottom_eV": {"300 K": [-0.16, -0.1, -0.04, 0.04], "600 K": [-0.36, -0.24, -0.12, 0.02], "900 K": [-0.58, -0.4, -0.22, -0.02]}, "conductivity_mass_in_electron_masses": {"300 K": [6.4, 6.4, 6.5, 8.4], "600 K": [9.8, 9.8, 10, 12], "900 K": [13, 13, 13, 15]}, "seebeck_mass_in_electron_masses": {"300 K": [4.5, 4.5, 4.4, 3.3], "600 K": [3.2, 3.2, 3.1, 2.5], "900 K": [2.5, 2.5, 2.5, 2.1]}, "highest_power_factor_over_relaxation_time_1e10_W_per_m_K2_s": {"300 K": 4.8, "600 K": 4.8, "900 K": 4.7}, "doping_at_that_power_factor_per_cm3": {"300 K": 3e+20, "600 K": 5e+20, "900 K": 6e+20}, "seebeck_coefficient_at_that_power_factor_microvolt_per_K": {"300 K": -187, "600 K": -196, "900 K": -199}, "gap_of_these_bands_eV": 2.87}, "structure": {"cell": {"a": 5.376, "b": 7.051, "c": 12.454, "alpha": 88.55, "beta": 85.86, "gamma": 74.4}, "sites": [["N", "2i", 0.0007, 0.2231, 0.4827], ["H", "2i", 0.0678, 0.8077, 0.7066], ["H", "2i", 0.1702, 0.0895, 0.2149], ["H", "2i", 0.3124, 0.0819, 0.6387], ["H", "2i", 0.3788, 0.4776, 0.438], ["H", "2i", 0.4214, 0.3421, 0.2554], ["Pb", "2i", 0.2027, 0.6914, 0.943], ["C", "2i", 0.0292, 0.7038, 0.41], ["C", "2i", 0.0879, 0.5568, 0.2006], ["C", "2i", 0.1194, 0.2784, 0.7662], ["C", "2i", 0.1527, 0.2069, 0.6626], ["C", "2i", 0.2406, 0.5451, 0.3801], ["C", "2i", 0.2662, 0.4713, 0.2779], ["O", "2i", 0.0184, 0.8586, 0.7798], ["O", "2i", 0.1128, 0.4876, 0.103], ["O", "2i", 0.1705, 0.1019, 0.9539], ["O", "2i", 0.1786, 0.7102, 0.5775], ["O", "2i", 0.2004, 0.0996, 0.4522], ["O", "2i", 0.4629, 0.3023, 0.8973], ["O", "2i", 0.5039, 0.9836, 0.8133], ["S", "2i", 0.3318, 0.1588, 0.8631]], "relaxed_in": "r²SCAN+rVV10", "starting_structure": "a measured one from the Crystallography Open Database"}, "ground_state": {"method": "r²SCAN+rVV10", "program": "dft", "energy_above_hull_meV_per_atom": 331, "magnetic_order": "none"}, "notes_on_the_results": {"notes": ["The electrons are so heavy that they may hop rather than move in bands, which the calculation assumes.", "The bands are r²SCAN's, corrected by a fit to HSE06's own levels at 37 k-points. Near the edges the fit misses a point that is left out of it by about 2 meV, on average.", "The bands have a gap of 2.87 eV, against a gap of 2.18 eV in r²SCAN with spin–orbit coupling.", "The sums count the calculated bands' states within 1.2 eV of the band edges, with BoltzTraP2's limit on the Fermi function's argument (fd._FD_XMAX) set to 60. For the second set, our script finds the mean squared velocity at each energy in bins of 0.005 meV, on up to eight randomly shifted k-meshes.", "BoltzTraP2 interpolated the bands from 1,156 k-points that symmetry leaves distinct, and misses further points near the edges by about 1 meV. The crystal's lattice planes lie up to 12.4 Å apart, so each k-point near a band edge was put on a line of 16 across the zone, at right angles to those planes. As a check, the sums were repeated with lines of half as many, and with a Fourier series that is smoother from one line to the next, each time with other random shifts. That changes the given tables of Seebeck coefficients and conductivities by 2% or less, with a coefficient's size taken as at least 86 μV/K and at most 500.", "The remaining notes are on the crystal's structure and ground state.", "Its volume ends 5% smaller than in the measured structure from which it began. The calculation leaves out thermal and zero-point expansion."]}, "run_times": {"this_property": ["r²SCAN single point, 2 runs (42 atoms): 8 s (24 k-points) and 29 s (96 k-points) on 16 vCPUs (AMD EPYC).", "r²SCAN single point with band energies, 3 runs (42 atoms, 24 k-points): from 10 s (bands at 15 k-points) to 27 s (bands at 108 k-points) on 16 vCPUs (AMD EPYC), summing to 55 s.", "r²SCAN+SOC single point with band energies, 6 runs (42 atoms, 24 k-points): from 29 s (bands at 4 k-points) to 95 s (bands at 62 k-points) on 16 vCPUs (Intel Xeon), summing to 6.3 min.", "Gaussian-process model of a hybrid's correction to the bands, 3 runs: 1 s each on 4 vCPUs (Intel Xeon), summing to 3 s.", "HSE06+SOC single point with band energies, 4 runs (42 atoms, 12 k-points, light settings): from 2.7 min to 5.8 min (both of those: bands at 9 k-points) on 32 vCPUs (Intel Xeon), summing to 14 min.", "r²SCAN+SOC single point with band energies, 12 runs (42 atoms, 24 k-points): from 59 s to 5.6 min (both of those: bands at 81 k-points) on 16 vCPUs (Intel Xeon), summing to 24 min.", "BoltzTraP2, band interpolation and Boltzmann transport, 3 runs (42 atoms, 5 bands): from 11 s (580 irreducible k-points) to 41 s (1,156 irreducible k-points) on 4 vCPUs (Intel Xeon), summing to 86 s.", "Together these used 16 vCPU-hours."]}}